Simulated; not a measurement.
{"formula": "Sc8CP3S3", "space_group": "R-3m", "property": "optical response and colour of a metal", "method": {"name": "r²SCAN", "program": "dft", "known_error": "In our tests on 21 metals, its reflectance near 633 nm missed the measured one by 4 percentage points in the median, but by 19 to 28 in copper, TiN and AuAl₂, and in an earlier test by 38 in VN."}, "notes": ["The spectrum is that of independent particles, without local fields or spin–orbit coupling. The free electrons' damping isn't calculated, but taken as 0.1 eV. The transitions between bands are smeared by 0.1 eV, and their lifetimes, which would smooth peaks and dips, are left out.", "A reflectance is a flat surface's at normal incidence, and the colour is that of its mirror reflection in daylight. They and ε are means over polarisations. The film is free-standing and has that mean ε, and the sunlight is AM1.5G. The sphere is far smaller than the wavelength, and a value for a range is a mean over photon energy. The dip is the lowest clear local minimum from 390 to 750 nm, and its place is only rough.", "The lowest plasmon is taken as the first energy at which ε₁ rises through zero with an ε₂ under 2, or under 5 if that zero is sharp. The strongest peak of energy loss can lie far higher. Over 8 eV ε₁ often grazes zero, so the plasmon can be many eV wide, and another zero could have counted. Its energy hasn't been tested against measurement."], "values": {"unscreened_plasma_energy_of_free_electrons_eV": 3.14, "least_unscreened_plasma_energy_over_polarisations_eV": 2.93, "polarisation_of_plasmon_and_onset": "none, as they are those of the mean ε", "lowest_plasmon_eV": 18.05, "interband_onset_eV": null, "reflectance_percent": {"450 nm": 33, "550 nm": 27, "633 nm": 20, "650 nm": 19}, "permittivity_at_633_nm": {"ε1": 4.5, "ε2": 3.6}, "dip_in_reflectance": {"wavelength_nm": 650, "reflectance_percent": 19}, "interband_ε2": {"0.5 eV": 29, "0.75 eV": 11, "1 eV": 7.6, "1.25 eV": 7.1, "1.5 eV": 5.7, "2 eV": 3.6, "3 eV": 8.4, "5 eV": 6.8}, "colour_CIELAB": {"L*": 59, "a*": -6, "b*": -9, "C*": 11}, "sunlight_absorbed_by_an_opaque_piece_percent": 60, "daylight_through_a_10_nm_film_percent": 57, "width_of_hyperbolic_range_eV": 0.0, "absorption_of_a_small_sphere_in_water_um2_per_um3": {"400 to 700 nm": 12, "700 to 1350 nm": 16}, "mean_interband_ε2_from_800_to_2500_nm": 10}, "structure": {"cell": {"a": 7.349, "c": 18.006}, "sites": [["Sc", "6c", 0, 0, 0.2533], ["Sc", "18h", 0.1515, 0.8485, 0.0742], ["C", "3a", 0, 0, 0], ["P", "9e", 0.5, 0, 0], ["S", "9d", 0.5, 0, 0.5]], "relaxed_in": "r²SCAN", "starting_structure": "a calculated one from the Alexandria database"}, "ground_state": {"method": "r²SCAN", "program": "dft", "energy_above_hull_meV_per_atom": 43, "magnetic_order": "none"}, "notes_on_the_results": {"notes": ["The free electrons' plasma energy is 3.14 eV (3.2 across c and 2.9 along c). The mean ε₁ first rises through zero at 1.48 eV, but with an ε₂ of 6.0 that is too damped to count as a plasmon. The lowest zero that is sharp, or has little loss, is the plasmon at 18.05 eV.", "Up to 8 eV, the mean ε₂ of the transitions between bands has a local peak of 11 at 3.7 eV. It is already over 1 at 0.3 eV, the lowest energy that is looked at, so no onset is given. A clear window, in which it stays under 1 just above the plasmon, is looked for only where the plasmon lies under 5 eV.", "Between 0.5 and 5 eV, a small sphere of it in water absorbs with its most prominent peak at 1.39 eV, where its cross-section for each volume is 20 μm² per μm³ and ε is −1.5 + 6.1i for the polarisation that absorbs most. By 5 eV that cross-section has risen further, to 47. The sphere's plasmon needs ε₁ near −3.5 and a small ε₂.", "From 6.68 eV to 7.19 eV, ε₁ is negative for one polarisation and positive for another, and that is the widest of several such stretches. But to count as hyperbolic it has to be larger in size than ε₂ in both, and no such range is 0.05 eV wide. Within that stretch it comes nearest at 6.80 eV, where ε is −0.26 + 5.5i across c and 0.31 + 6.0i along c."]}, "run_times": {"this_property": ["r²SCAN single point with independent-particle optics (15 atoms, 6×6×6 k-mesh, 186 bands, k·p interpolation between the k-points): 1.8 min on 4 vCPUs (AMD EPYC)."]}}